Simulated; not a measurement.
{"formula": "AgBr5", "space_group": "P2_1/m", "property": "relaxed structure and formation energy", "method": {"name": "r²SCAN+rVV10", "program": "dft", "known_error": "On layered crystals in our tests, it missed measured formation enthalpies by 0.08 eV per atom and volumes by 1.9% on average. Its competing phases and elements may have used any of our builds. Put on one zero, their energies agreed within 0.13 meV per atom in nine of ten, but about one magnetic run in fifty ended in another state."}, "notes": ["The hull is built from a list of measured and predicted phases of these elements, in the same method. Most of those were relaxed by a learned potential and then loosely by DFT, which in a few left the potential's cell as it was.", "In our tests the cohesive energies of 22 transition metals missed by 0.4 eV per atom on average, and a compound carries its elements' errors in proportion.", "A label such as Br1 counts that element's sites, in the structure's order.", "The formation energy is relative to fcc Ag and solid Br₂.", "Our list of phases has no other structure of this formula, so none was compared.", "r²SCAN+rVV10 puts Cu's and Ag's filled d levels too high, so such a compound's gap is typically 1 to 2 eV too narrow, and can close."], "values": {"formation_energy_eV_per_atom": -0.029, "energy_above_hull_meV_per_atom": 126, "cohesive_energy_eV_per_atom": 1.79, "band_gap_eV": 1.61, "gap_is_direct": false, "least_direct_gap_eV": 1.82, "density_g_per_cm3": 4.11, "volume_Å3_per_atom": 34.2, "magnetic_order": "none", "dimensions_of_bonding": 2, "is_polar": false, "nearest_neighbours_Å": {"Br–Br": 2.32, "Ag–Br": 2.55}, "neighbours": {"Ag": "5 Br (1 at 2.55, 2 at 2.70 and 2 at 3.22 Å) [3 more Br at 3.52 to 3.58 Å]", "Br1": "1 Ag at 2.55 Å and 2 Br at 2.93 Å", "Br2": "2 Br at 2.48 and 2.93 Å and 1 Ag at 2.70 Å", "Br3": "1 Br at 2.32 Å and 1 Ag at 3.22 Å (Br–Br–Ag 69°)"}, "lowest_mixture_of_other_formulas": [{"formula": "Br2", "share_of_atoms": 0.611}, {"formula": "Ag3Br4", "space_group": "C2/m", "share_of_atoms": 0.389, "formation_energy_eV_per_atom": -0.397, "structure_is_by_analogy": true}], "energy_above_that_mixture_meV_per_atom": 126}, "structure": {"cell": {"a": 5.711, "b": 11.671, "c": 6.341, "beta": 103.83}, "sites": [["Ag", "2e", 0.2092, 0.25, 0.1291], ["Br", "2e", 0.663, 0.25, 0.2941], ["Br", "4f", 0.1068, 0.5743, 0.9187], ["Br", "4f", 0.274, 0.1505, 0.6734]], "relaxed_in": "r²SCAN+rVV10", "before_relaxation": {"source": "a calculated one from the Alexandria database", "space_group": "P2_1/m", "cell": {"a": 5.794, "b": 11.874, "c": 7.364, "beta": 100.48}, "sites": [["Ag", "2e", 0.1973, 0.25, 0.0952], ["Br", "2e", 0.635, 0.25, 0.2376], ["Br", "4f", 0.1098, 0.5757, 0.9323], ["Br", "4f", 0.2548, 0.1521, 0.6587]]}}, "notes_on_the_results": {"notes": ["DFT reaches this structure both by itself and after a learned potential has taken the relaxation's first steps. No distortion of lower symmetry was looked for, except any that an order of spins or orbitals brings, so the crystal may be unstable against one.", "The strongest bonds, judged by their lengths, form layers and separate Br₂ groups, and the shortest contact between those is Ag–Br at 3.22 Å.", "No moments survive from a start with parallel spins.", "The band gap is indirect, from the zone-boundary point k = (0.5, 0, −0.5) to a point near k = (0, 0.33, 0). The least direct gap lies at the zone-boundary point k = (0.5, 0, −0.5). Here k is in the reciprocal axes of the conventional cell."]}, "run_times": {"relaxation_and_ground_state": ["The learned potential PET-MAD, first guess at the structure, which DFT may not use (12 atoms): 14 s on 4 vCPUs (AMD EPYC).", "r²SCAN+rVV10 single point, 2 runs (12 atoms, spin-polarised): 21 s (20 k-points) and 24 s (24 k-points) on 4 vCPUs (Intel Xeon).", "r²SCAN+rVV10 relaxation, 5 runs (12 atoms): from 6 s (100 k-points, 2 steps) to 20 s (20 k-points, 8 steps) on 16 vCPUs, summing to 56 s.", "r²SCAN+rVV10 single point with band energies, 3 runs (12 atoms, 20 k-points): from 6 s (bands at 77 k-points) to 10 s (bands at 32 k-points) on 16 vCPUs, summing to 22 s.", "Together these used 25 vCPU-minutes."]}}